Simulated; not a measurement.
{"material": "amorphous SiO₂/largely crystalline HfO₂ with an oxide layer of 75% Ac and 25% Pb", "family": "dipole layers between amorphous silica and largely crystalline hafnia", "design": {"dopant": "Pb", "codopant": "Ac", "share": 75}, "added_cations_1e14_per_cm2": {"Ac": 5.44, "Pb": 1.81}, "method": "Learned potentials made this structure. NEP89 quenched the two films, and PET-MAD relaxed them, and then, with every mass set to 25 u, melted the middle of the stack at 5000 K, held it at 3200 K for 4.5 ps, cooled it to 1400 K in 9 ps and then to 100 K, and relaxed it. r²SCAN at 500 eV (PAW, Γ point, dipole correction) then relaxed it for up to 12 steps, towards 0.12 eV/Å. Atoms tagged 0 stayed where the potentials put them, and those tagged 2 moved as one body. The undoped stacks' and crystalline oxides' values were calculated beforehand in the DFT code, with the same PAW files. A threshold shift is the vacuum step of a blank, which is the same stack with a layer of HfO₂, less this stack's.", "check_against_measurements": "This method missed its check: for six elements, differences between mean shifts were 0.32 V off, where 0.25 was allowed and predicting no change gives 0.44. That supports a large change's direction, and not its size. The other quantities are unchecked. No measured shift was compared for Ac. No measured shift was compared for Pb.", "limits": "There is no silicon channel, gate metal or fixed charge, and the layer was put at the interface by hand. The potentials have no explicit long-range electrostatics. PET-MAD's energies favour large dipoles more than r²SCAN's do, so it probably exaggerates differences between layers. The slab's free faces can set its gap. The melt's height is fixed by an assumed volume for each oxide, which the added thickness mostly repeats.", "note": "This is one small glass. Its step scatters from glass to glass by 0.6 to 1.2 V, depending on the layer, so only the mean of many is a prediction. A state's shares are as the DFT code divides it among the atoms, and another division would give other shares.", "zero_of_the_shifts": "The blank only adds HfO₂ to HfO₂, which should shift nothing, yet its vacuum step lies 0.26 ± 0.05 V from that of the stack with no layer, for an unknown cause. So the zero of these shifts is unsure by about that much, and those from the blank were mostly more negative than the measured ones.", "threshold_shift_of_all_cells_V": {"mean": -0.815, "standard_error": 0.072, "cells": 127, "mean_from_the_stack_with_no_layer": -0.549}, "r2SCAN": {"vacuum_step_hafnia_less_silica_eV": 0.534, "slab_gap_eV": 2.662, "highest_filled_state_shares": {"O": 0.95, "Si": 0.0, "Hf": 0.05, "Ac": 0.0, "Pb": 0.01}, "lowest_empty_state_shares": {"O": 0.45, "Si": 0.03, "Hf": 0.08, "Ac": 0.01, "Pb": 0.44}, "threshold_shift_V": -1.51, "largest_force_left_eV_per_angstrom": 0.103, "dopants": {"Ac": {"effective_coordination_number": 6.01, "oxygen_bond_angstrom": 2.558, "share_of_its_oxygens_on_Si": 0.28, "share_of_its_oxygens_on_Hf": 0.72}, "Pb": {"effective_coordination_number": 4.55, "oxygen_bond_angstrom": 2.487, "share_of_its_oxygens_on_Si": 0.5, "share_of_its_oxygens_on_Hf": 0.5}}, "Si_O_Si_bridges": 42, "oxygens_on_one_Si": 12, "O_O_bonds": 0}, "structure_from_the_learned_potentials": {"cell_angstrom": [10.5, 10.5, 30.0], "elements": "O O O O O O Si O Si Si Si O O O O O Si Si Si O O O O O O Si Si Si O O O Si O O O O Si O O O O Si O O O O Si Si O O Si Si O O Si O O O O O Si Si Si Si O O O Si O O O Si O O Hf O O Hf O Hf O O O Hf O Hf O O O O Hf O Hf Hf Hf Hf O O O O O O Hf O O O Hf O Hf O O O O Hf O O Hf Hf O O O Hf O O Hf O Hf O O O Hf Hf O O O Hf Hf O O O O Hf O O O Ac Ac O Ac O O Ac O Pb O O O Pb O Ac O O Ac", "tags": "1011100110110100010100100110001000010111100100001000111100111110010101012111221222212211122121112112112221111211222212122112211221112212211122211111111111111111111", "positions_angstrom": [[8.073, 2.83, 9.858], [5.072, 6.774, 6.549], [5.103, 6.319, 10.175], [8.674, 4.426, 11.976], [2.072, 7.849, 11.664], [7.881, 7.636, 6.212], [1.552, 8.604, 6.554], [6.555, 8.073, 11.091], [4.085, 5.122, 9.856], [4.148, 9.952, 6.387], [6.116, 8.59, 12.602], [2.886, 5.34, 10.938], [2.979, 3.093, 6.456], [3.61, 2.573, 12.553], [3.766, 5.393, 8.279], [9.77, 1.144, 8.644], [4.413, 2.364, 6.688], [3.105, 9.56, 13.456], [8.202, 1.289, 9.047], [4.654, 3.669, 10.37], [1.189, 4.68, 8.038], [5.832, 3.13, 6.38], [10.247, 9.136, 12.147], [2.469, 7.542, 7.419], [9.342, 5.638, 5.491], [1.665, 6.347, 11.272], [2.746, 1.924, 13.834], [9.357, 4.074, 5.937], [6.7, 7.83, 8.403], [0.802, 9.751, 7.418], [0.966, 6.705, 9.869], [0.252, 5.694, 8.899], [4.373, 0.968, 5.839], [9.897, 6.681, 7.899], [2.63, 5.498, 5.956], [7.522, 5.713, 9.939], [3.447, 0.871, 8.841], [8.685, 1.36, 12.41], [0.877, 9.834, 9.962], [6.036, 1.862, 11.731], [0.709, 5.608, 12.318], [7.42, 2.819, 6.66], [1.883, 1.278, 8.658], [8.443, 5.009, 17.134], [0.444, 3.66, 5.85], [4.423, 2.023, 8.276], [1.805, 4.212, 6.581], [0.62, 0.262, 8.657], [6.887, 10.042, 12.675], [3.784, 10.035, 7.979], [9.432, 7.019, 6.358], [6.34, 7.835, 6.826], [3.46, 0.469, 14.228], [9.879, 4.65, 9.744], [6.524, 7.022, 9.848], [4.546, 6.634, 18.518], [8.34, 2.939, 5.251], [7.462, 1.465, 7.593], [4.496, 8.844, 12.937], [3.876, 1.004, 10.417], [4.533, 2.262, 11.233], [8.402, 4.396, 10.355], [4.092, 6.063, 17.087], [3.541, 6.37, 7.004], [8.438, 3.956, 7.336], [7.584, 0.32, 10.168], [2.795, 9.296, 5.682], [7.305, 0.82, 11.74], [5.598, 9.187, 6.262], [6.622, 7.51, 13.675], [0.24, 7.899, 5.815], [1.152, 9.209, 11.43], [7.84, 3.089, 22.73], [3.71, 4.492, 17.068], [4.823, 10.18, 20.442], [10.272, 8.017, 16.932], [7.84, 10.09, 22.731], [4.001, 1.335, 23.228], [6.487, 9.188, 19.961], [1.336, 6.584, 24.323], [7.884, 1.337, 24.688], [10.368, 6.586, 22.929], [10.367, 3.086, 22.931], [6.074, 3.113, 20.871], [2.631, 4.835, 24.699], [1.336, 3.084, 24.323], [9.169, 8.546, 20.971], [2.061, 8.729, 14.43], [7.376, 2.097, 17.29], [7.883, 4.836, 24.686], [6.591, 3.084, 24.317], [1.498, 1.55, 20.345], [9.254, 4.835, 23.215], [3.142, 2.979, 20.144], [7.922, 3.545, 15.954], [9.92, 8.18, 19.087], [0.19, 1.334, 24.743], [9.469, 4.653, 21.091], [1.635, 4.252, 20.249], [5.444, 1.334, 24.749], [0.072, 6.298, 19.15], [0.55, 0.823, 17.242], [1.337, 10.084, 24.323], [0.189, 4.836, 24.745], [2.59, 6.588, 22.742], [8.935, 10.106, 18.766], [0.026, 2.993, 20.645], [9.276, 1.402, 21.094], [1.059, 7.358, 15.624], [10.366, 10.084, 22.932], [7.108, 4.568, 20.01], [4.102, 1.494, 21.18], [5.114, 10.084, 22.936], [6.59, 6.583, 24.316], [2.631, 1.338, 24.7], [5.443, 8.333, 24.748], [9.642, 5.788, 13.602], [9.254, 1.335, 23.216], [8.397, 10.022, 15.904], [2.589, 3.089, 22.74], [7.841, 6.588, 22.73], [1.801, 0.358, 18.788], [2.942, 2.816, 15.145], [2.631, 8.337, 24.697], [4.003, 8.334, 23.226], [4.182, 8.403, 21.1], [8.894, 5.137, 19.146], [5.443, 4.834, 24.748], [7.883, 8.336, 24.685], [2.623, 2.319, 18.214], [8.081, 10.291, 20.621], [8.979, 0.859, 17.194], [0.189, 8.333, 24.745], [5.114, 3.084, 22.936], [2.674, 6.785, 16.576], [6.591, 10.083, 24.318], [9.254, 8.334, 23.215], [9.888, 3.304, 18.756], [3.797, 10.471, 18.762], [6.541, 1.152, 20.634], [5.115, 6.584, 22.934], [4.001, 4.834, 23.227], [2.589, 10.09, 22.741], [4.376, 4.544, 21.091], [6.078, 3.39, 15.191], [6.021, 6.801, 20.37], [5.562, 5.249, 13.934], [8.072, 7.07, 18.724], [7.806, 7.44, 16.247], [2.211, 10.179, 12.222], [1.191, 9.051, 19.315], [1.184, 3.536, 16.767], [9.482, 2.354, 15.648], [0.011, 2.699, 11.679], [0.428, 5.454, 15.111], [5.009, 2.946, 19.202], [9.685, 7.592, 14.333], [2.225, 6.555, 20.292], [5.309, 6.334, 15.976], [4.765, 2.251, 16.976], [7.959, 5.208, 14.549], [1.138, 1.835, 13.521], [9.92, 10.367, 14.054]]}, "structure_after_r2SCAN": {"cell_angstrom": [10.5, 10.5, 30.0], "elements": "O O O O O O Si O Si Si Si O O O O O Si Si Si O O O O O O Si Si Si O O O Si O O O O Si O O O O Si O O O O Si Si O O Si Si O O Si O O O O O Si Si Si Si O O O Si O O O Si O O Hf O O Hf O Hf O O O Hf O Hf O O O O Hf O Hf Hf Hf Hf O O O O O O Hf O O O Hf O Hf O O O O Hf O O Hf Hf O O O Hf O O Hf O Hf O O O Hf Hf O O O Hf Hf O O O O Hf O O O Ac Ac O Ac O O Ac O Pb O O O Pb O Ac O O Ac", "tags": "1011100110110100010100100110001000010111100100001000111100111110010101012111221222212211122121112112112221111211222212122112211221112212211122211111111111111111111", "positions_angstrom": [[8.071, 2.832, 9.818], [5.072, 6.774, 6.549], [5.107, 6.336, 10.139], [8.716, 4.409, 11.958], [2.111, 7.834, 11.621], [7.881, 7.636, 6.212], [1.552, 8.604, 6.554], [6.591, 8.081, 11.063], [4.116, 5.116, 9.852], [4.148, 9.952, 6.387], [6.117, 8.59, 12.573], [2.905, 5.318, 10.909], [2.979, 3.093, 6.456], [3.66, 2.622, 12.473], [3.766, 5.393, 8.279], [9.77, 1.144, 8.644], [4.413, 2.364, 6.688], [3.137, 9.6, 13.394], [8.202, 1.289, 9.047], [4.704, 3.659, 10.298], [1.189, 4.68, 8.038], [5.832, 3.13, 6.38], [10.214, 9.028, 12.055], [2.469, 7.542, 7.419], [9.342, 5.638, 5.491], [1.689, 6.332, 11.241], [2.85, 1.991, 13.784], [9.357, 4.074, 5.937], [6.7, 7.83, 8.403], [0.802, 9.751, 7.418], [1.006, 6.704, 9.827], [0.252, 5.694, 8.899], [4.373, 0.968, 5.839], [9.897, 6.681, 7.899], [2.63, 5.498, 5.956], [7.523, 5.697, 9.916], [3.447, 0.871, 8.841], [8.732, 1.349, 12.35], [0.909, 9.814, 9.928], [6.08, 1.842, 11.67], [0.719, 5.583, 12.254], [7.42, 2.819, 6.66], [1.883, 1.278, 8.658], [8.582, 5.133, 17.099], [0.444, 3.66, 5.85], [4.423, 2.023, 8.276], [1.805, 4.212, 6.581], [0.62, 0.262, 8.657], [6.903, 10.033, 12.652], [3.784, 10.035, 7.979], [9.432, 7.019, 6.358], [6.34, 7.835, 6.826], [3.529, 0.516, 14.12], [9.872, 4.65, 9.714], [6.54, 7.017, 9.855], [4.39, 6.562, 18.692], [8.34, 2.939, 5.251], [7.462, 1.465, 7.593], [4.492, 8.903, 12.796], [3.895, 0.997, 10.402], [4.59, 2.267, 11.19], [8.405, 4.383, 10.359], [4.203, 6.234, 17.14], [3.541, 6.37, 7.004], [8.438, 3.956, 7.336], [7.601, 0.296, 10.142], [2.795, 9.296, 5.682], [7.344, 0.796, 11.726], [5.598, 9.187, 6.262], [6.551, 7.521, 13.665], [0.24, 7.899, 5.815], [1.137, 9.16, 11.397], [8.08, 3.244, 22.67], [4.15, 4.68, 16.657], [5.045, 10.341, 20.398], [10.415, 8.176, 16.9], [8.079, 10.245, 22.671], [4.241, 1.49, 23.167], [6.688, 9.35, 19.897], [1.576, 6.739, 24.262], [8.124, 1.492, 24.627], [10.608, 6.741, 22.868], [10.607, 3.241, 22.87], [6.29, 3.258, 20.815], [2.871, 4.99, 24.638], [1.576, 3.239, 24.263], [9.385, 8.705, 20.921], [2.174, 8.746, 14.409], [7.591, 2.229, 17.271], [8.123, 4.991, 24.626], [6.83, 3.238, 24.257], [1.738, 1.711, 20.277], [9.493, 4.99, 23.155], [3.377, 3.157, 20.087], [8.104, 3.663, 15.904], [10.113, 8.338, 19.036], [0.43, 1.489, 24.683], [9.713, 4.81, 21.026], [1.86, 4.408, 20.148], [5.684, 1.488, 24.688], [0.255, 6.457, 19.06], [0.771, 1.012, 17.196], [1.576, 10.238, 24.263], [0.429, 4.991, 24.684], [2.83, 6.743, 22.681], [9.113, 10.25, 18.703], [0.25, 3.153, 20.579], [9.513, 1.547, 21.029], [1.134, 7.424, 15.612], [10.606, 10.239, 22.872], [7.325, 4.724, 19.99], [4.333, 1.663, 21.116], [5.354, 10.239, 22.875], [6.83, 6.738, 24.256], [2.871, 1.493, 24.64], [5.683, 8.488, 24.688], [9.678, 5.894, 13.601], [9.494, 1.49, 23.155], [8.588, 10.185, 15.86], [2.828, 3.244, 22.68], [8.081, 6.743, 22.67], [2.033, 0.534, 18.724], [3.135, 2.9, 15.059], [2.871, 8.492, 24.637], [4.243, 8.489, 23.166], [4.39, 8.573, 21.048], [9.089, 5.284, 19.088], [5.683, 4.989, 24.688], [8.123, 8.491, 24.625], [2.86, 2.514, 18.142], [8.298, 10.446, 20.569], [9.194, 1.018, 17.154], [0.429, 8.488, 24.685], [5.354, 3.239, 22.875], [2.737, 6.808, 16.581], [6.83, 10.238, 24.257], [9.494, 8.489, 23.155], [10.083, 3.425, 18.695], [4.03, 10.621, 18.692], [6.758, 1.297, 20.604], [5.355, 6.738, 22.874], [4.241, 4.989, 23.167], [2.828, 10.245, 22.681], [4.622, 4.674, 21.052], [6.274, 3.392, 15.157], [6.21, 6.94, 20.356], [5.349, 5.307, 14.34], [8.246, 7.205, 18.706], [7.914, 7.587, 16.24], [2.124, 10.172, 12.224], [1.379, 9.24, 19.232], [1.328, 3.618, 16.685], [9.668, 2.496, 15.582], [0.065, 2.772, 11.71], [0.526, 5.53, 15.04], [5.237, 3.107, 19.127], [9.8, 7.688, 14.336], [2.393, 6.767, 20.233], [5.467, 6.816, 16.233], [4.992, 2.238, 16.953], [8.036, 5.341, 14.552], [1.24, 1.918, 13.509], [10.049, 10.404, 13.977]]}, "run_times": ["melt and quench of 2 cells with the learned potential PET-MAD, 64 runs (163 atoms): 2,033 to 6,212 s each on 4 vCPUs (AMD EPYC, Intel Xeon).", "r²SCAN relaxation, 128 runs (163 atoms): 341 to 1,994 s each on 16 vCPUs (AMD EPYC, Intel Xeon).", "HSE06 single point, 4 runs (163 atoms): 802 to 1,280 s each on 16 vCPUs (AMD EPYC, Intel Xeon)."]}